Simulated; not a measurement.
{"formula": "TlAg3TiTe4", "space_group": "P-43m", "property": "band gap", "method": {"name": "HSE06, without phonons or spin–orbit coupling, but for the values that name the coupling", "program": "dft", "known_error": "In our tests on 56 compounds of Tl, Pb or Bi, HSE06 without spin–orbit coupling missed the measured gap by 0.5 eV on average, and was usually too wide."}, "notes": ["HSE06's band edges were sought on its k-mesh, at points where the ground state's bands lie at or near their edges, and where its own levels pointed to a narrower gap. So a place that symmetry doesn't fix is usually taken from those bands, and is only rough.", "The change that spin–orbit coupling makes to the gap is from HSE06 made self-consistent with it.", "In our tests on 16 gaps under 4 eV, HSE06 with the coupling was 0.2 eV narrower than measured on average, and it can be 1 eV narrower in an ionic crystal.", "Coordinates of k are in the reciprocal axes of the conventional cell."], "structure": {"cell": {"a": 6.672}, "sites": [["Tl", "1a", 0, 0, 0], ["Ag", "3c", 0, 0.5, 0.5], ["Ti", "1b", 0.5, 0.5, 0.5], ["Te", "4e", 0.2726, 0.2726, 0.2726]], "relaxed_in": "r²SCAN+rVV10", "starting_structure": "a calculated one from the Open Quantum Materials Database"}, "values": {"band_gap_eV": 1.88, "gap_type": "indirect", "valence_top_at": "R", "conduction_bottom_at": "near k = (0.5, 0.17, 0.17)", "least_direct_gap_eV": 2.17, "least_direct_gap_at": "near k = (0.45, 0.45, 0)", "band_gap_with_spin_orbit_eV": 1.57, "least_direct_gap_with_spin_orbit_eV": 1.95}, "ground_state": {"method": "r²SCAN+rVV10", "program": "dft", "energy_above_hull_meV_per_atom": 85, "band_gap_eV": 1.29, "band_gap_with_spin_orbit_eV": 1.11, "magnetic_order": "none"}, "run_times": {"this_property": ["HSE06 single point with band energies, 3 runs (9 atoms): from 17 s (3×3×3 k-mesh, bands at 5 k-points) to 46 s (54 k-points, bands at 2 k-points) on 16 vCPUs, summing to 84 s.", "HSE06+SOC single point with band energies (9 atoms, 3×3×3 k-mesh, bands at 5 k-points): 81 s on 32 vCPUs (AMD EPYC).", "Together these used 66 vCPU-minutes."]}}